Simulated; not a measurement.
{"material": "amorphous Ta₂O₅ on InGaAs₂", "family": "amorphous insulators on silicon, germanium and other cubic channels", "design": {"channel": "InGaAs2", "host": "Ta", "guest": null, "share": 0.2, "nitrogen": 0}, "what": "one periodic stack of amorphous Ta₂O₅ and InGaAs₂(001), with two interfaces", "formula": "Ga24In24Ta38As40O107", "method": "A stack is periodic, with two abrupt interfaces on InGaAs₂(001), and has no native oxide, interlayer, hydrogen or fixed charge. Both of the channel's faces end in Ga and In. The insulator has just enough extra anions to take the electrons of the faces' cut bonds. The channel is an unstrained, ordered cell of eight atoms, and not a random alloy. The insulator was melted and quenched between the faces by the learned potential PET-MAD, with every mass set to 25 u, under restraints that keep the channel whole, its back bonds free of anions, the anions apart and the film unpolarised. Then r²SCAN relaxed it for up to about eight steps at one k-point, with the channel's inner planes held, and lined up the two sides by the potentials at their atoms. The insulator's edges are medians over 6 cells of the glass alone, which PET-MAD quenched and r²SCAN relaxed. They are from PBE0 with 1/ε∞ of exact exchange, in one snapshot of PET-MAD's zero-point and 300 K vibrations. The channel's edges are HSE06's at r²SCAN's lattice, with the valence edge raised as spin–orbit coupling raises r²SCAN's. The code is our DFT code, but for the channel's lattice and spin–orbit shift and the glass's ε∞, which are VASP's.", "check_against_measurements": {"summary": "This method failed its check, against internal photoemission from one group on 12 channels and photoemission from seven groups on silicon. Between channels, a change in the insulator's conduction edge over the channel's valence edge was 0.68 eV off (root mean square), where 0.5 was allowed and predicting no change gives 0.70. A change of insulator was 0.69 eV off for electrons, against 0.64, and 0.87 for holes, against 0.92. Without silica, both were about twice as far off as predicting no change. Against internal photoemission, the conduction edges of insulators other than silica lay 0.5 eV too low on silicon, on average, and 0.5 eV too high on germanium. Barriers for holes were 0.7 eV too high on average, and Al₂O₃'s and HfO₂'s on silicon 0.9 to 2.3 eV too high. Nine of the alloy channels weren't compared, SiGe among them. The channel's gap, which the barrier for electrons subtracts, is unchecked, as are the density, the permittivity and the bonds.", "properties": {}}, "caveats": ["The potential feels no long-range field, and it sets where the ions near the interface end up, and so the interface's dipole. Melting eight pairs again in r²SCAN moved their mean barriers by up to 0.7 eV, and the standard errors leave that out.", "A stack has a gap if r²SCAN gives it over 0.3 eV at its one k-point. The others are averaged in, and the mean is unsound if they are the majority.", "By our own rule, a cell is partly crystallised if its cations' strongest Bragg peak is over half a perfect crystal's. Glassy ones have 0.15 to 0.4 of it, and some lie between.", "The hybrid's gaps of these glasses can miss those of real films by about 2 eV either way. Silica's is 9.9 eV against a measured 8.9 (Afanas'ev and Stesmans, 2000)."], "this_stack": {"electron_barrier_ev": 2.285, "hole_barrier_ev": 2.874, "r2scan_gap_at_one_k_point_ev": 1.5}, "mean_of_all_stacks": {"electron_barrier_ev": 2.095, "hole_barrier_ev": 3.063, "percent_with_a_gap": 100.0}, "partly_crystallised": false, "strongest_bragg_peak_of_the_cations": 0.312, "mean_atom_of_the_channel_faces": {"bonds_to_insulator_anions": 2.25, "bonds_to_insulator_cations": 0.062, "bonds_along_the_face": 0.0, "share_with_under_four_bonds": 0.0}, "largest_force_left_ev_angstrom": 0.136, "quench_ps": 13.8, "structure_from_learned_potential": {"lattice_angstrom": [[11.782, 0.0, 0.0], [0.0, 11.782, 0.0], [0.0, 0.0, 32.714]], "sites_fractional": [["Ga", 0.9959, 0.9988, 0.4458], ["In", 0.2654, 0.2696, 0.4415], ["Ga", 0.9969, 0.5185, 0.4585], ["In", 0.2544, 0.7387, 0.4454], ["Ga", 0.4596, 0.981, 0.451], ["In", 0.7669, 0.2552, 0.4535], ["Ga", 0.5062, 0.4666, 0.4467], ["In", 0.7835, 0.7991, 0.4494], ["As", 0.1019, 0.3839, 0.4099], ["As", 0.3798, 0.1207, 0.4008], ["As", 0.1185, 0.8708, 0.4039], ["As", 0.3962, 0.6129, 0.4066], ["As", 0.6276, 0.361, 0.4005], ["As", 0.885, 0.1288, 0.4033], ["As", 0.6055, 0.8769, 0.4092], ["As", 0.8784, 0.6297, 0.4087], ["Ga", 0.9988, 0.2521, 0.36], ["In", 0.2452, 0.9957, 0.3581], ["Ga", 0.9992, 0.7459, 0.3611], ["In", 0.2475, 0.4999, 0.3613], ["Ga", 0.5013, 0.2469, 0.3583], ["In", 0.744, 0.0001, 0.3612], ["Ga", 0.5027, 0.7484, 0.3612], ["In", 0.7519, 0.503, 0.3604], ["As", 0.1151, 0.125, 0.3151], ["As", 0.385, 0.375, 0.3151], ["As", 0.1151, 0.625, 0.3151], ["As", 0.385, 0.875, 0.3151], ["As", 0.6151, 0.125, 0.3151], ["As", 0.885, 0.375, 0.3151], ["As", 0.6151, 0.625, 0.3151], ["As", 0.885, 0.875, 0.3151], ["Ga", 0.0, 0.0, 0.2701], ["In", 0.25, 0.25, 0.2701], ["Ga", 0.0, 0.5, 0.2701], ["In", 0.25, 0.75, 0.2701], ["Ga", 0.5, 0.0, 0.2701], ["In", 0.75, 0.25, 0.2701], ["Ga", 0.5, 0.5, 0.2701], ["In", 0.75, 0.75, 0.2701], ["As", 0.1151, 0.375, 0.2251], ["As", 0.385, 0.125, 0.2251], ["As", 0.1151, 0.875, 0.2251], ["As", 0.385, 0.625, 0.2251], ["As", 0.6151, 0.375, 0.2251], ["As", 0.885, 0.125, 0.2251], ["As", 0.6151, 0.875, 0.2251], ["As", 0.885, 0.625, 0.2251], ["Ga", 0.0, 0.25, 0.1801], ["In", 0.25, 0.0, 0.1801], ["Ga", 0.0, 0.75, 0.1801], ["In", 0.25, 0.5, 0.1801], ["Ga", 0.5, 0.25, 0.1801], ["In", 0.75, 0.0, 0.1801], ["Ga", 0.5, 0.75, 0.1801], ["In", 0.75, 0.5, 0.1801], ["As", 0.1151, 0.125, 0.1351], ["As", 0.385, 0.375, 0.1351], ["As", 0.1151, 0.625, 0.1351], ["As", 0.385, 0.875, 0.1351], ["As", 0.6151, 0.125, 0.1351], ["As", 0.885, 0.375, 0.1351], ["As", 0.6151, 0.625, 0.1351], ["As", 0.885, 0.875, 0.1351], ["Ga", 0.9976, 0.008, 0.0874], ["In", 0.243, 0.2574, 0.0905], ["Ga", 0.9996, 0.4996, 0.0919], ["In", 0.2526, 0.7495, 0.0896], ["Ga", 0.5002, 0.9995, 0.0914], ["In", 0.7527, 0.2478, 0.0883], ["Ga", 0.4995, 0.4975, 0.0877], ["In", 0.7408, 0.7596, 0.0935], ["As", 0.1149, 0.3898, 0.0431], ["As", 0.3742, 0.1214, 0.0509], ["As", 0.1104, 0.8723, 0.0446], ["As", 0.3874, 0.6275, 0.0426], ["As", 0.6229, 0.3743, 0.0417], ["As", 0.8871, 0.1412, 0.0368], ["As", 0.6287, 0.892, 0.0471], ["As", 0.8748, 0.6263, 0.0545], ["Ga", 0.9779, 0.314, 0.9924], ["In", 0.2365, 0.0101, 0.0021], ["Ga", 0.9741, 0.7502, 0.0079], ["In", 0.2164, 0.542, 0.9962], ["Ga", 0.5007, 0.2296, 0.0067], ["In", 0.7827, 0.9848, 0.9916], ["Ga", 0.5303, 0.7463, 0.006], ["In", 0.7499, 0.5252, 0.0008], ["O", 0.0967, 0.1993, 0.8744], ["O", 0.818, 0.3231, 0.7323], ["O", 0.3268, 0.5364, 0.9466], ["Ta", 0.7185, 0.3304, 0.8159], ["Ta", 0.1841, 0.3906, 0.6727], ["O", 0.0247, 0.0931, 0.5566], ["O", 0.1361, 0.2932, 0.5405], ["O", 0.7465, 0.5635, 0.5529], ["O", 0.3459, 0.3916, 0.6903], ["Ta", 0.3052, 0.4824, 0.8152], ["O", 0.0542, 0.0137, 0.7892], ["O", 0.5126, 0.0767, 0.4911], ["O", 0.0481, 0.4415, 0.793], ["O", 0.8579, 0.8191, 0.9778], ["O", 0.7301, 0.9776, 0.8271], ["O", 0.7256, 0.7405, 0.5042], ["O", 0.3572, 0.9604, 0.6734], ["Ta", 0.5698, 0.1913, 0.8842], ["Ta", 0.7288, 0.4716, 0.7279], ["O", 0.6281, 0.8726, 0.7619], ["Ta", 0.972, 0.3453, 0.753], ["O", 0.6217, 0.2869, 0.4936], ["O", 0.9314, 0.3131, 0.5731], ["O", 0.6362, 0.3515, 0.8646], ["O", 0.388, 0.7032, 0.67], ["O", 0.486, 0.2454, 0.5592], ["Ta", 0.7931, 0.7214, 0.5539], ["O", 0.6485, 0.6738, 0.8948], ["O", 0.0984, 0.643, 0.4691], ["Ta", 0.1317, 0.3478, 0.8965], ["Ta", 0.123, 0.0357, 0.8414], ["Ta", 0.7405, 0.7599, 0.9333], ["O", 0.2002, 0.2266, 0.6779], ["O", 0.7155, 0.2228, 0.6521], ["O", 0.723, 0.1357, 0.8895], ["O", 0.4657, 0.265, 0.7524], ["O", 0.2679, 0.7065, 0.5095], ["O", 0.567, 0.096, 0.9834], ["O", 0.5183, 0.0379, 0.8955], ["O", 0.6082, 0.4037, 0.7014], ["O", 0.2407, 0.6398, 0.8331], ["O", 0.8828, 0.0373, 0.9356], ["O", 0.6694, 0.9078, 0.9456], ["Ta", 0.3811, 0.1823, 0.7945], ["O", 0.7618, 0.1031, 0.5862], ["Ta", 0.0294, 0.1006, 0.9262], ["O", 0.7626, 0.5133, 0.8455], ["Ta", 0.8834, 0.1675, 0.5578], ["O", 0.0105, 0.6966, 0.6661], ["O", 0.0488, 0.3961, 0.7049], ["O", 0.3033, 0.3277, 0.7998], ["O", 0.4605, 0.2187, 0.8442], ["Ta", 0.659, 0.9564, 0.6136], ["O", 0.1921, 0.4387, 0.8559], ["O", 0.1331, 0.0058, 0.6971], ["Ta", 0.9844, 0.0333, 0.7368], ["Ta", 0.7704, 0.1216, 0.6918], ["O", 0.2119, 0.8294, 0.6377], ["O", 0.293, 0.5417, 0.7622], ["O", 0.8199, 0.5206, 0.6824], ["Ta", 0.0707, 0.8545, 0.6698], ["O", 0.8421, 0.1762, 0.5049], ["O", 0.5201, 0.3189, 0.6359], ["O", 0.8474, 0.6315, 0.9343], ["O", 0.9696, 0.8856, 0.7184], ["O", 0.879, 0.3337, 0.8145], ["O", 0.8974, 0.9113, 0.4721], ["O", 0.5864, 0.6598, 0.8187], ["O", 0.8561, 0.5178, 0.7686], ["Ta", 0.4065, 0.4062, 0.936], ["Ta", 0.4737, 0.2255, 0.5046], ["O", 0.0136, 0.4965, 0.5158], ["O", 0.5338, 0.4906, 0.9128], ["O", 0.4641, 0.8328, 0.9659], ["O", 0.9821, 0.4653, 0.8812], ["O", 0.2825, 0.3174, 0.9135], ["Ta", 0.9881, 0.5541, 0.9335], ["O", 0.1584, 0.5617, 0.5656], ["O", 0.949, 0.0491, 0.8596], ["O", 0.133, 0.8217, 0.5464], ["Ta", 0.2858, 0.8601, 0.5346], ["O", 0.4087, 0.3527, 0.9891], ["O", 0.9882, 0.9144, 0.6318], ["O", 0.655, 0.6739, 0.9794], ["O", 0.099, 0.0921, 0.4755], ["O", 0.0599, 0.6383, 0.9799], ["O", 0.2959, 0.1068, 0.7499], ["O", 0.0733, 0.6748, 0.9018], ["Ta", 0.0603, 0.418, 0.5672], ["O", 0.3022, 0.1928, 0.4995], ["O", 0.9294, 0.125, 0.689], ["O", 0.1497, 0.3872, 0.6177], ["Ta", 0.1596, 0.1351, 0.5251], ["Ta", 0.6505, 0.0333, 0.7769], ["Ta", 0.578, 0.7215, 0.7667], ["Ta", 0.2754, 0.0918, 0.6953], ["O", 0.5798, 0.5102, 0.494], ["O", 0.8235, 0.0485, 0.7499], ["O", 0.7289, 0.8653, 0.5734], ["O", 0.3527, 0.8916, 0.4797], ["O", 0.1176, 0.4526, 0.9435], ["O", 0.8989, 0.4441, 0.9716], ["O", 0.9849, 0.6589, 0.8232], ["O", 0.2084, 0.5504, 0.6819], ["O", 0.7405, 0.9872, 0.6622], ["Ta", 0.9011, 0.6049, 0.6437], ["O", 0.6808, 0.1833, 0.8058], ["O", 0.4998, 0.0579, 0.7906], ["O", 0.2615, 0.0959, 0.8268], ["O", 0.2505, 0.0168, 0.5465], ["O", 0.0142, 0.2647, 0.9392], ["O", 0.6368, 0.1157, 0.7261], ["Ta", 0.6986, 0.4384, 0.5214], ["O", 0.8187, 0.8429, 0.8905], ["O", 0.6475, 0.4256, 0.7799], ["O", 0.8115, 0.4146, 0.4828], ["O", 0.0958, 0.0863, 0.9763], ["O", 0.4187, 0.1643, 0.6798], ["Ta", 0.9212, 0.5078, 0.8221], ["Ta", 0.372, 0.8346, 0.6397], ["Ta", 0.4971, 0.9838, 0.9497], ["O", 0.9624, 0.5106, 0.605], ["O", 0.4326, 0.7126, 0.7487], ["Ta", 0.474, 0.3055, 0.6962], ["O", 0.664, 0.6265, 0.734], ["O", 0.1304, 0.9992, 0.9005], ["O", 0.558, 0.0782, 0.6046], ["O", 0.5437, 0.8627, 0.6313], ["Ta", 0.2927, 0.6508, 0.7164], ["O", 0.9469, 0.7101, 0.5419], ["Ta", 0.1042, 0.6654, 0.528], ["Ta", 0.6042, 0.5448, 0.8637], ["O", 0.3483, 0.0283, 0.9547], ["O", 0.8004, 0.694, 0.6161], ["Ta", 0.6126, 0.2341, 0.6039], ["O", 0.3773, 0.8275, 0.5785], ["Ta", 0.8082, 0.0004, 0.8761], ["O", 0.4124, 0.3528, 0.4678], ["O", 0.693, 0.3343, 0.5678], ["O", 0.1926, 0.7612, 0.7218], ["Ta", 0.1149, 0.7163, 0.8495], ["O", 0.0289, 0.2049, 0.7552], ["O", 0.1426, 0.8686, 0.8402], ["O", 0.448, 0.5007, 0.8385], ["O", 0.5178, 0.2653, 0.929]]}, "structure_after_r2scan": {"lattice_angstrom": [[11.782, 0.0, 0.0], [0.0, 11.782, 0.0], [0.0, 0.0, 32.714]], "sites_fractional": [["Ga", 0.9925, 0.997, 0.4456], ["In", 0.2635, 0.2701, 0.4427], ["Ga", 0.9964, 0.5186, 0.4573], ["In", 0.2541, 0.7395, 0.4453], ["Ga", 0.4569, 0.9826, 0.4501], ["In", 0.7636, 0.2568, 0.4513], ["Ga", 0.5037, 0.4667, 0.4482], ["In", 0.7796, 0.7981, 0.4506], ["As", 0.1016, 0.3823, 0.4096], ["As", 0.3775, 0.1229, 0.4005], ["As", 0.1167, 0.8698, 0.4043], ["As", 0.3967, 0.6139, 0.407], ["As", 0.6232, 0.3628, 0.4003], ["As", 0.8851, 0.129, 0.4027], ["As", 0.6037, 0.8758, 0.4093], ["As", 0.8773, 0.6313, 0.4087], ["Ga", 0.9995, 0.2512, 0.3595], ["In", 0.2438, 0.9947, 0.3583], ["Ga", 0.9984, 0.7457, 0.3611], ["In", 0.248, 0.4999, 0.3617], ["Ga", 0.4999, 0.2465, 0.358], ["In", 0.7432, 0.9988, 0.3615], ["Ga", 0.502, 0.7482, 0.3608], ["In", 0.7517, 0.5033, 0.3606], ["As", 0.1151, 0.125, 0.3151], ["As", 0.385, 0.375, 0.3151], ["As", 0.1151, 0.625, 0.3151], ["As", 0.385, 0.875, 0.3151], ["As", 0.6151, 0.125, 0.3151], ["As", 0.885, 0.375, 0.3151], ["As", 0.6151, 0.625, 0.3151], ["As", 0.885, 0.875, 0.3151], ["Ga", 0.0, 0.0, 0.2701], ["In", 0.25, 0.25, 0.2701], ["Ga", 0.0, 0.5, 0.2701], ["In", 0.25, 0.75, 0.2701], ["Ga", 0.5, 0.0, 0.2701], ["In", 0.75, 0.25, 0.2701], ["Ga", 0.5, 0.5, 0.2701], ["In", 0.75, 0.75, 0.2701], ["As", 0.1151, 0.375, 0.2251], ["As", 0.385, 0.125, 0.2251], ["As", 0.1151, 0.875, 0.2251], ["As", 0.385, 0.625, 0.2251], ["As", 0.6151, 0.375, 0.2251], ["As", 0.885, 0.125, 0.2251], ["As", 0.6151, 0.875, 0.2251], ["As", 0.885, 0.625, 0.2251], ["Ga", 0.0, 0.25, 0.1801], ["In", 0.25, 0.0, 0.1801], ["Ga", 0.0, 0.75, 0.1801], ["In", 0.25, 0.5, 0.1801], ["Ga", 0.5, 0.25, 0.1801], ["In", 0.75, 0.0, 0.1801], ["Ga", 0.5, 0.75, 0.1801], ["In", 0.75, 0.5, 0.1801], ["As", 0.1151, 0.125, 0.1351], ["As", 0.385, 0.375, 0.1351], ["As", 0.1151, 0.625, 0.1351], ["As", 0.385, 0.875, 0.1351], ["As", 0.6151, 0.125, 0.1351], ["As", 0.885, 0.375, 0.1351], ["As", 0.6151, 0.625, 0.1351], ["As", 0.885, 0.875, 0.1351], ["Ga", 0.9998, 0.0049, 0.0873], ["In", 0.2448, 0.2558, 0.0902], ["Ga", 0.0024, 0.4964, 0.0915], ["In", 0.2549, 0.7465, 0.0893], ["Ga", 0.503, 0.9966, 0.0914], ["In", 0.7567, 0.2443, 0.088], ["Ga", 0.5015, 0.4951, 0.0879], ["In", 0.7458, 0.7545, 0.0931], ["As", 0.116, 0.3848, 0.0424], ["As", 0.3757, 0.1171, 0.0512], ["As", 0.1105, 0.8664, 0.044], ["As", 0.3895, 0.6232, 0.0421], ["As", 0.6242, 0.37, 0.0418], ["As", 0.8908, 0.1351, 0.0361], ["As", 0.6307, 0.8872, 0.047], ["As", 0.876, 0.6186, 0.0533], ["Ga", 0.979, 0.305, 0.9917], ["In", 0.2386, 0.0046, 0.0025], ["Ga", 0.9761, 0.7418, 0.007], ["In", 0.2214, 0.5343, 0.9957], ["Ga", 0.5051, 0.2218, 0.0071], ["In", 0.7826, 0.977, 0.9915], ["Ga", 0.533, 0.7409, 0.0058], ["In", 0.7525, 0.5158, 0.9993], ["O", 0.1021, 0.1827, 0.8751], ["O", 0.8159, 0.2985, 0.7297], ["O", 0.3288, 0.5248, 0.9458], ["Ta", 0.7216, 0.3148, 0.816], ["Ta", 0.1831, 0.3768, 0.6707], ["O", 0.018, 0.0994, 0.5558], ["O", 0.1377, 0.2933, 0.5384], ["O", 0.7463, 0.5575, 0.5534], ["O", 0.3456, 0.3737, 0.6876], ["Ta", 0.3082, 0.4646, 0.8149], ["O", 0.0546, 0.0063, 0.7904], ["O", 0.5155, 0.0768, 0.4896], ["O", 0.0524, 0.4212, 0.7922], ["O", 0.8587, 0.8102, 0.9775], ["O", 0.7302, 0.9651, 0.8277], ["O", 0.7242, 0.7387, 0.5056], ["O", 0.3509, 0.9445, 0.6723], ["Ta", 0.571, 0.1781, 0.8829], ["Ta", 0.7287, 0.454, 0.727], ["O", 0.6313, 0.8577, 0.7623], ["Ta", 0.9711, 0.3317, 0.7509], ["O", 0.6184, 0.2885, 0.4927], ["O", 0.9316, 0.3175, 0.5703], ["O", 0.6398, 0.3395, 0.8648], ["O", 0.3895, 0.6856, 0.6696], ["O", 0.4906, 0.2361, 0.5588], ["Ta", 0.7927, 0.7154, 0.555], ["O", 0.6577, 0.6564, 0.8944], ["O", 0.0985, 0.6427, 0.4679], ["Ta", 0.1339, 0.3333, 0.8971], ["Ta", 0.1273, 0.0193, 0.8418], ["Ta", 0.7438, 0.7494, 0.9334], ["O", 0.1958, 0.2119, 0.6766], ["O", 0.7196, 0.2164, 0.6517], ["O", 0.7248, 0.1249, 0.8894], ["O", 0.4636, 0.2471, 0.7508], ["O", 0.2677, 0.706, 0.5092], ["O", 0.57, 0.087, 0.9835], ["O", 0.5192, 0.026, 0.8951], ["O", 0.6039, 0.3906, 0.7019], ["O", 0.2435, 0.6225, 0.8314], ["O", 0.8821, 0.0273, 0.9362], ["O", 0.6705, 0.8969, 0.9444], ["Ta", 0.3823, 0.1659, 0.7931], ["O", 0.7592, 0.1047, 0.5858], ["Ta", 0.0299, 0.0875, 0.9256], ["O", 0.7668, 0.4969, 0.8436], ["Ta", 0.8762, 0.1737, 0.5558], ["O", 0.0047, 0.6766, 0.6726], ["O", 0.047, 0.3818, 0.703], ["O", 0.303, 0.3095, 0.7996], ["O", 0.4632, 0.2056, 0.8424], ["Ta", 0.6549, 0.9436, 0.6165], ["O", 0.1959, 0.4222, 0.8562], ["O", 0.1307, 0.9875, 0.6974], ["Ta", 0.9822, 0.0192, 0.7377], ["Ta", 0.7718, 0.1213, 0.6927], ["O", 0.2071, 0.8052, 0.6401], ["O", 0.2994, 0.5217, 0.7613], ["O", 0.8149, 0.4993, 0.6801], ["Ta", 0.0683, 0.8329, 0.6734], ["O", 0.8362, 0.1764, 0.5028], ["O", 0.5248, 0.3005, 0.6356], ["O", 0.8511, 0.6207, 0.9361], ["O", 0.9714, 0.8681, 0.7228], ["O", 0.8821, 0.3147, 0.8146], ["O", 0.8943, 0.9102, 0.4725], ["O", 0.5866, 0.644, 0.8189], ["O", 0.862, 0.4875, 0.7662], ["Ta", 0.4089, 0.3941, 0.9356], ["Ta", 0.4727, 0.223, 0.504], ["O", 0.0149, 0.495, 0.5144], ["O", 0.537, 0.4779, 0.9126], ["O", 0.4633, 0.8261, 0.9662], ["O", 0.9844, 0.4523, 0.8801], ["O", 0.2818, 0.3032, 0.9158], ["Ta", 0.9928, 0.5452, 0.933], ["O", 0.1592, 0.561, 0.5642], ["O", 0.9498, 0.0354, 0.8604], ["O", 0.1312, 0.8215, 0.5449], ["Ta", 0.2838, 0.8604, 0.5343], ["O", 0.4132, 0.3449, 0.9889], ["O", 0.9833, 0.8881, 0.6353], ["O", 0.6559, 0.6665, 0.9793], ["O", 0.0968, 0.0878, 0.4756], ["O", 0.0633, 0.6303, 0.9787], ["O", 0.2928, 0.0924, 0.7488], ["O", 0.0754, 0.6607, 0.8994], ["Ta", 0.0627, 0.418, 0.5654], ["O", 0.3016, 0.1876, 0.4993], ["O", 0.9302, 0.107, 0.6892], ["O", 0.1521, 0.3781, 0.6158], ["Ta", 0.1558, 0.133, 0.525], ["Ta", 0.6525, 0.0183, 0.7769], ["Ta", 0.5825, 0.7058, 0.7668], ["Ta", 0.2706, 0.0773, 0.6943], ["O", 0.5791, 0.5108, 0.4949], ["O", 0.8242, 0.0352, 0.7518], ["O", 0.7284, 0.8593, 0.5756], ["O", 0.3503, 0.8941, 0.4796], ["O", 0.1173, 0.4401, 0.9436], ["O", 0.9006, 0.4339, 0.9711], ["O", 0.9891, 0.6386, 0.8205], ["O", 0.2095, 0.5343, 0.6819], ["O", 0.7378, 0.9836, 0.6636], ["Ta", 0.8991, 0.5921, 0.6447], ["O", 0.6786, 0.1682, 0.807], ["O", 0.5004, 0.0411, 0.7897], ["O", 0.2664, 0.0765, 0.8268], ["O", 0.2457, 0.016, 0.5477], ["O", 0.0151, 0.2527, 0.9384], ["O", 0.6388, 0.107, 0.727], ["Ta", 0.6982, 0.4346, 0.5206], ["O", 0.8221, 0.8294, 0.8902], ["O", 0.6492, 0.407, 0.7794], ["O", 0.81, 0.4162, 0.4815], ["O", 0.0971, 0.076, 0.9756], ["O", 0.4148, 0.1469, 0.6787], ["Ta", 0.9279, 0.4873, 0.8221], ["Ta", 0.3671, 0.8178, 0.6397], ["Ta", 0.4981, 0.976, 0.9498], ["O", 0.9694, 0.5075, 0.6054], ["O", 0.4385, 0.6939, 0.748], ["Ta", 0.4733, 0.2878, 0.6941], ["O", 0.671, 0.609, 0.7354], ["O", 0.129, 0.9817, 0.9008], ["O", 0.5575, 0.0653, 0.6043], ["O", 0.5418, 0.8485, 0.6342], ["Ta", 0.2969, 0.6327, 0.7165], ["O", 0.9457, 0.7061, 0.5413], ["Ta", 0.1037, 0.6647, 0.5267], ["Ta", 0.6087, 0.5297, 0.8633], ["O", 0.3508, 0.0238, 0.9552], ["O", 0.8027, 0.6856, 0.617], ["Ta", 0.6176, 0.2195, 0.6015], ["O", 0.372, 0.8239, 0.5791], ["Ta", 0.8088, 0.9875, 0.8767], ["O", 0.4086, 0.3533, 0.4689], ["O", 0.6995, 0.3222, 0.5658], ["O", 0.1968, 0.7412, 0.7248], ["Ta", 0.1177, 0.7002, 0.8469], ["O", 0.0287, 0.1916, 0.7537], ["O", 0.1452, 0.8532, 0.8387], ["O", 0.4497, 0.4812, 0.8389], ["O", 0.5171, 0.2528, 0.9274]]}, "definitions": "The barrier for holes is the channel's valence edge less the insulator's, and that for electrons is the insulator's conduction edge less the channel's. By our own rule, the glass's valence edge passes over one filled level for every 20 anions, which in oxides usually puts it 0.2 to 0.7 eV under the highest, and with nitrogen can put it further. Its conduction edge passes over up to as many empty levels that are spread over fewer than ten atoms.", "run_times": ["r²SCAN and HSE06 on the channel's crystal in our DFT code (8 atoms): 279 s on 16 vCPUs (AMD EPYC).", "melt, quench and vibrations of the glass with PET-MAD, 6 runs (98 atoms): 900 to 1,981 s each on 4 vCPUs (AMD EPYC, Intel Xeon).", "r²SCAN relaxation of the glass in our DFT code, 6 runs (98 atoms): 135 to 507 s each on 16 vCPUs (AMD EPYC, Intel Xeon).", "levels of the glass in our DFT code, once with HSE06 and twice with dielectric-dependent PBE0, 6 runs (98 atoms): 205 to 414 s each on 16 vCPUs (AMD EPYC).", "melt and quench of the insulator on the channel with PET-MAD, 10 runs (233 atoms): 737 to 1,172 s each on 16 vCPUs (AMD EPYC, Intel Xeon).", "r²SCAN relaxation of the stack in our DFT code, 10 runs (233 atoms): 228 to 781 s each on 16 vCPUs (AMD EPYC, Intel Xeon)."]}